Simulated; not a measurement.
{"formula": "Li2Tl2US4", "space_group": "C2/m", "property": "magnetic ordering temperature, exchange couplings and magnons", "method": {"name": "r²SCAN fit to collinear orders' energies, with a classical Monte Carlo", "program": "The DFT code and UppASD 6.0.2", "known_error": "Our tests had too few crystals with such spins to give its error."}, "notes": ["The couplings are from the energies of collinear orders, with the relaxed crystal held. 14 runs were made, in cells of up to 36 atoms. The k-meshes have 24 to 64 points.", "The Curie–Weiss temperature is much rougher than an ordering temperature, and can have the wrong sign where couplings compete.", "With the same couplings, quantum spins S would have mean-field and Curie–Weiss temperatures (S + 1)/S times as large as these classical ones.", "The remaining notes are on the crystal's structure and ground state.", "A partly filled 5f shell has several states in r²SCAN, and a calculation can end in one that is up to 0.1 eV per atom above the lowest, with another gap and another ranking of the magnetic orders.", "The ground state's moments on uranium are the spins alone, without the orbital moments that spin–orbit coupling brings. The real moments on uranium, and their order, may be quite different, or they may vanish.", "r²SCAN puts the filled 5f levels of uranium too high and the empty ones too low, so the real gap may be much wider than r²SCAN's.", "With spin–orbit coupling a gap in r²SCAN is usually too narrow, so it needn't be nearer the real one than the gap without.", "r²SCAN can choose the wrong magnetic order, or give one to a crystal that really has none."], "caution": "Some of these results are doubtful; see the notes after them.", "structure": {"cell": {"a": 14.797, "b": 4.116, "c": 7.437, "beta": 110.52}, "sites": [["Li", "4i", 0.3173, 0, 0.0127], ["Tl", "4i", 0.1384, 0, 0.5605], ["U", "2a", 0, 0, 0], ["S", "4i", 0.1946, 0, 0.1665], ["S", "4i", 0.4836, 0, 0.2294]], "relaxed_in": "r²SCAN", "starting_structure": "a calculated one from the Alexandria database"}, "values": {"curie_temperature_K": null}, "ground_state": {"method": "r²SCAN", "program": "dft", "energy_above_hull_meV_per_atom": 27, "magnetic_order": "ferromagnetic"}, "notes_on_the_results": {"notes": ["The fit is too poor for any of the figures below to be given as a value. Such a misfit comes from couplings of more than two spins, from orbitals that are filled differently in different orders, or from longer couplings than could be fitted.", "They are fitted to E = −Σ J e·e over pairs of unit vectors, so a positive J favours parallel spins. There are 4 couplings, out to 8.2 Å, which take in those of longer bonds. Of the couplings, 2 are too small to tell from none, and taken as none. The fit misses the energies by 3.3 meV per spin, where those energies span 25 meV per spin. The spins are U 2.0 μB, by the orders' net moments. Spin–orbit coupling is left out, and the functional describes the f moments of U badly, so what follows may be far from the truth.", "The chief couplings in meV, each with the first atom's number of such neighbours: U–U −7.12 (2 at 4.12 Å), +7.93 (2 at 8.23 Å).", "All of one atom's couplings add up to: U +1.61 meV.", "Cooled in UppASD, the model ends in a spiral or canted state, 14 meV per spin below this order. That gain is 94.7% of the cooled state's energy. In that state the U–U pairs at 4.12 Å that are parallel in this order have a mean cosine of −1.00.", "In a classical Monte Carlo (UppASD) it is disordered even at a twenty-fifth of the 116 K of mean field, so no ordering temperature or magnons are given. Its couplings of over a twentieth of the strongest join the spins only into chains. The Curie–Weiss temperature is +6.2 K for these classical spins."]}, "run_times": {"this_property": ["r²SCAN single point, 14 runs (spin-polarised): from 11 s (18 atoms, 48 k-points) to 1.7 min (36 atoms, 24 k-points) on 16 vCPUs, summing to 8.6 min.", "UppASD, classical Heisenberg Monte Carlo temperature scan with the model's ground state (1 spin and 2 couplings per cell, supercells of some thousands of spins): 13 s on 16 vCPUs (AMD EPYC).", "Together these used 2.3 vCPU-hours."]}}